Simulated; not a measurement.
{"formula": "Ta2NbW", "space_group": "Fm-3m", "property": "plasma frequency and Fermi velocity", "method": {"name": "r²SCAN", "program": "The DFT code and BoltzTraP2 26.3.1", "known_error": "In our tests on 28 metals, its plasma frequencies missed the measured ones by 13% in the median and were mostly too high, most of all in the magnets Fe and FeSn, at 1.7 and 2.6 times the measured."}, "notes": ["BoltzTraP2 interpolated the bands from 104 irreducible k-points. The sums over the Fermi surface are at 300 K, without spin–orbit coupling. The plasma frequency is Drude's, unscreened. All electrons are taken to have one mean free path λ, which isn't calculated. Correlations that make electrons heavier are left out."], "values": {"plasma_frequency_eV": 8.38, "rms_fermi_velocity_1e5_m_per_s": 6.82, "resistivity_times_mean_free_path_1e-16_ohm_m2": 5.02}, "structure": {"cell": {"a": 6.523}, "sites": [["Ta", "8c", 0.25, 0.25, 0.25], ["Nb", "4a", 0, 0, 0], ["W", "4b", 0.5, 0.5, 0.5]], "relaxed_in": "r²SCAN", "starting_structure": "a calculated one from the Alexandria database"}, "ground_state": {"method": "r²SCAN", "program": "dft", "energy_above_hull_meV_per_atom": 10, "magnetic_order": "none"}, "notes_on_the_results": {"notes": ["On their own k-mesh, these sums have 1.00 states per eV and atom at the Fermi level."]}, "run_times": {"this_property": ["r²SCAN single point with band energies, 3 runs (4 atoms, 9×9×9 k-mesh): from 5 s (bands at 45 k-points) to 12 s (bands at 320 k-points) on 4 vCPUs (AMD EPYC), summing to 25 s.", "BoltzTraP2, band interpolation and Boltzmann transport, 2 runs (4 atoms, 5 bands): 13 s (45 irreducible k-points) and 14 s (104 irreducible k-points) on 4 vCPUs (AMD EPYC).", "Together these used 3.5 vCPU-minutes."]}}